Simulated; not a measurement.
{"fragment": "Si(CH3)(OCH(CH2N(CH3)2)(CH3))", "formula": "SiC6H15NO", "face": "Ni(111)", "about": "Part of a network of reactions for the thermal atomic layer deposition of Ni on itself. The slab was cut from the crystal at rev-vdW-DF2's lattice (a = 3.497 Å), and is 6.1 Å thick, with its lowest 50% of atoms held. It's a magnet in rev-vdW-DF2, with up to 0.7 μB on an atom, and the learned potentials that proposed its structures take no spin. In rev-vdW-DF2's tests of this slab with Cl, CO and an adatom, a finer k-mesh than the energies' moved an energy of adsorption by up to 0.01 eV (0.8%), a wider cell (where the site was the same) by 0.007 eV (0.4%), and more held layers by 0.01 eV (0.6%), where the percentages are of those energies' mean size. r²SCAN+rVV10 makes the clean slab a stronger magnet than rev-vdW-DF2 does (0.81 μB an atom against 0.65), and can stand apart on it: counted from CH₄ and H₂, it puts a C atom 0.48 eV higher, against at most 0.13 on the pure metals without spin.", "method": "Plane-wave PAW DFT. rev-vdW-DF2 made the structures and vibrations, from starts that learned potentials proposed, and r²SCAN+rVV10, optB88-vdW and RPBE are single points on those structures. optB88-vdW is close kin to rev-vdW-DF2, so their agreement shows little, and RPBE has no dispersion, so it binds large fragments too weakly. A star marks what is adsorbed. Each fragment is alone in its cell on a clean face, where a film that grows is crowded and rough. Energies are electronic, with no zero-point energy unless they say so. The slab is Ni64, with its lowest 32 atoms held, in a cell of 0.85 nm² by 25 Å, with a dipole correction. Its k-mesh is 2×2 shifted for structures and 3×3 shifted for energies, which are extrapolated from a Gaussian smearing of 0.2 eV. Each energy had a search for lower electronic states. rev-vdW-DF2's also tested for a magnet, and the other methods have spin only where it found one. Free molecules and solids were relaxed in rev-vdW-DF2 too, in cells and meshes of their own, and each method has one cutoff for them and the slab. Atoms count as bonded within 1.22 times the sum of their covalent radii plus 0.1 Å, and hollows of different stacking aren't told apart. Wavenumbers are with the slab held still, so by the reduced mass the stretch of a bond to one of its atoms is too low, by up to about half where that atom is much the lighter.", "search": "The learned potential PET-MAD relaxed 112 starts, which were made by docking it at random sites. It then tried 96 changes to the lowest. Another learned potential relaxed 144 more starts. DFT relaxed 5 of the proposed structures.", "known_errors": ["Against 9 binding energies of H, O and small molecules on Ru, Rh and Ir, derived from measurements, the mean absolute error was 0.33 eV (29% of the mean size) in rev-vdW-DF2, 0.49 (43%) in r²SCAN+rVV10, 0.33 (29%) in optB88-vdW and 0.29 (25%) in RPBE. In rev-vdW-DF2, all of them were too strong. RPBE's error is mostly that of NH₃ and two alkanes, which it binds too weakly or not at all. In rev-vdW-DF2, 7 differences between them of over 0.2 eV (0.61 on average) were 25% off, and 100% had the right sign. So rev-vdW-DF2 missed our pass mark (0.2 eV and 25%, with differences under 50% off and 85% right in sign). Trends between faces are barely tested. No measured case had a halogen, a precursor or a large ligand, or was on Mo or a compound.", "A random 75 early fragments were searched again, about three times as hard and from another seed. In rev-vdW-DF2 that found a state over 0.1 eV lower (3% of a mean formation energy) in 6 of them, by at most 0.8 eV. The larger ones among them had had about 50 to 65 starts on PET-MAD, where later ones have 112."], "first_starts_that_became_something_else_on_PET-MAD": {"cyclo[CH(CH3)CH2N(CH3)2Si(CH3)O]*": 8, "SiOCH(CH2N(CH3)2)(CH3)* + CH3*": 1}, "formation_energy_eV": {"reaction": "6 CH4(g) + SiH4(g) + H2O(g) + NH3(g) → Si(CH3)(OCH(CH2N(CH3)2)(CH3))* + 9 H2(g)", "rev-vdW-DF2": 1.81, "r²SCAN+rVV10": 2.21, "optB88-vdW": 1.65, "RPBE": 5.26, "range": "3.61 eV, 132% of their mean size (0.56 eV without RPBE)", "signs": "agree"}, "in_rev-vdW-DF2": {"bonded": "Si to 3 Ni; N to 1 Ni", "bonds_to_the_slab_Å": {"Si5–Ni(s)": [2.22, 2.27, 2.64], "N16–Ni(s)": [2.17]}, "own_bonds_Å": {"C1–Si5": 1.89, "Si5–O6": 1.68, "O6–C7": 1.42, "C7–C9": 1.52, "C7–C13": 1.53, "C13–N16": 1.5, "N16–C17": 1.48, "N16–C21": 1.48}, "bader_charge_e": 0.41, "bader_charges_e": {"C1": -0.69, "Si5": 1.8, "O6": -1.33, "C7": 0.49, "C9": 0.03, "C13": 0.29, "N16": -0.91, "C17": 0.28, "C21": 0.28}, "work_function_eV": {"clean": 5.33, "with_it": 3.99}, "d_band_centre_of_the_bonded_atoms_when_clean_eV": -1.46, "moment_of_the_cell_μB": {"clean": 41.45, "with_it": 40.2}, "largest_move_of_a_slab_atom_Å": 0.27, "wavenumbers_cm-1": "59 71 76 97 115 142 162 178 186 197 203 214 236 245 282 319 334 354 382 442 454 490 506 662 707 714 784 828 868 889 965 982 1000 1042 1076 1084 1113 1149 1159 1203 1208 1244 1267 1306 1343 1360 1375 1383 1390 1400 1410 1415 1421 1429 1433 1437 1449 2575 2865 2872 2878 2918 2948 2959 2963 2965 2995 2996 3009 3009 3012 3046", "poses_and_their_eV_above_it_on_the_structures_mesh": [["Si to 3 Ni; N to 1 Ni", 0.0], ["Si to 3 Ni; N to 1 Ni", 0.03], ["Si to 4 Ni; O to 1 Ni; N to 1 Ni", 0.11], ["Si to 4 Ni; O to 1 Ni; N to 1 Ni", 0.25]], "structure_Å": "C1 0.00 0.00 3.08; H2 0.01 -0.97 2.57; H3 -0.75 -0.01 3.89; H4 0.99 0.17 3.54; Si5 -0.32 1.44 1.89; O6 -0.44 2.62 3.08; C7 -0.71 4.01 2.92; H8 -1.08 4.21 1.88; C9 -1.83 4.35 3.89; H10 -2.70 3.72 3.66; H11 -1.50 4.14 4.93; H12 -2.14 5.40 3.83; C13 0.62 4.75 3.11; H14 0.81 4.89 4.20; H15 1.42 4.10 2.71; N16 0.78 6.07 2.44; C17 2.10 6.60 2.88; H18 2.26 7.59 2.42; H19 2.90 5.92 2.55; H20 2.12 6.69 3.98; C21 -0.25 7.03 2.91; H22 -0.26 7.07 4.01; H23 0.00 8.03 2.51; H24 -1.24 6.75 2.52; Ni(s) -1.66 1.72 0.09; Ni(s) -0.41 -0.40 0.00; Ni(s) 0.85 1.75 0.03; Ni(s) 0.81 6.02 0.27"}, "run_times": ["a search for a fragment's poses with the learned potential PET-MAD (88 atoms): 594 s on 16 vCPUs (AMD EPYC).", "relaxations with a learned potential, and not DFT (88 atoms): 36 s on one shared H100.", "rev-vdW-DF2 relaxation of a slab, 6 runs (64 to 88 atoms): 78 to 1,490 s each on 16 vCPUs (AMD EPYC, Intel Xeon).", "rev-vdW-DF2 single point on a slab, with a search for lower electronic states, 3 runs (64 to 88 atoms): 123 to 237 s each on 16 vCPUs (AMD EPYC, Intel Xeon).", "r²SCAN+rVV10 single point on a slab, with a search for lower electronic states, 2 runs (64 to 88 atoms): 859 to 995 s each on 16 vCPUs (AMD EPYC, Intel Xeon).", "optB88-vdW single point on a slab, with a search for lower electronic states, 2 runs (64 to 88 atoms): 328 to 463 s each on 16 vCPUs (Intel Xeon).", "RPBE single point on a slab, with a search for lower electronic states, 2 runs (64 to 88 atoms): 187 to 480 s each on 16 vCPUs (Intel Xeon).", "rev-vdW-DF2 force constants of an adsorbate by finite differences in the DFT code, 4 runs (88 atoms): 842 to 1,261 s each on 16 vCPUs (AMD EPYC, Intel Xeon)."]}